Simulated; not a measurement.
{"kind": "the pinning of a ferroelectric domain wall by a point defect", "material": "Hf₀.₅Zr₀.₅O₂ (ordered, in planes that alternate along c)", "phase": "the polar orthorhombic phase (Pca2₁), with its long axis a, its polar and spacer layers of oxygen stacked along b, and its polar axis c. Its non-polar parent is taken as the cubic fluorite", "condition": "on its own relaxed lattice", "wall": "180° wall on (010), with the tetragonal pattern kept and the polar layers in register", "domains": "B is A under the operation (−a,b,−c) about a cation's site of the cubic fluorite. The tetragonal pattern is the oxygen columns' alternating shift along a.", "route": "As the wall moves, each oxygen stays within its own tetrahedron of cations.", "defect": "La in place of Hf paired with a vacancy of O, with a charge of +1", "site": "at (0, 0, 0) and (−0.25, −0.25, 0.25) of the non-polar parent's cell. The oxygen's site has 3 cation neighbours in A and 3 in B", "method": "Plane-wave PAW DFT at 0 K, with no applied field and no zero-point energy, in our DFT code, whose builds are named with the runs below. The main method is r²SCAN+rVV10, on whose forces the structures were relaxed. The periodic cell has 216 sites and two walls, and is 45 Å long. Its vectors are held at the clean cell's, midway through a step. The defect repeats every 7.3 Å along the wall, one to 53 Å², and every energy is for that area. A uniform background balances its charge, with no correction. Its images make a charged sheet, whose field can attract a wall that is more polarisable than a domain. One wall was put at 4 places, 5.0 Å apart. At each, the defect began on its own site, wherever the switching had carried that, and its diffusion wasn't searched. Deep in a domain the defect lies 13.3 Å or more from either wall. Each time DFT relaxed it, the learned potential PET-MAD then relaxed 11 shaken copies, and DFT tried the lowest other forms that it found, and those from the wall's other places, if any. PET-MAD also relaxed up to 21 starts each time with one nearby oxygen moved by about 1 Å. DFT tried up to three low forms from those, and any like forms from the other places, short of a hop, which lowered none of the structures. Switching carries one part of the defect along, and a wall that leaves it behind wasn't calculated. A wall's stated distance leaves out any slide or lean of under a fifth of a step. At its lowest place, the host's moves and any empty site count from a clean cell whose wall lies only about there, which can shift them by 0.1 Å or more. A climbing elastic band joins each place to the next. It began on the clean wall's path, and on another too where PET-MAD found a lower one from other orders of the moving rows. The values in r²SCAN, PBEsol, LDA and HSE06 are single points on the main method's structures, stretched to each one's own lattice, which tend to agree better than separate relaxations would. At this wall the LDA can favour the form halfway through a step, where it usually has no point. So its barriers, which count from a band's ends, can lie far under its highest climbs, as they did by 21 to 69% in three alloys that are rich in Zr. Our DFT code's energies are on a shifted 2×2×1 k-mesh, at a cutoff of 540 eV (510 in HSE06). Its search for lower electronic states was on for each of those points, which were closed shells, without spin.", "numerical_checks": "For 55 cases in AlN, GaN and ZnO, a cell of 1.5 or 2 times the area, with longer columns, changed 54 bindings by 0.012 eV on average (7% of their mean size, and 0.15 eV at most, though some under 0.04 eV rose by half or more), and one by 0.22 eV, or 46% (GaN's N vacancy with a charge of +3, which took another form in the wider cell). But the barrier through the defect, less the clean wall's, fell in 46 of the 47 that have one, on average by about 100% of its mean size, and in nine enough to change its sign. For three defects in PbTiO₃, at 2.25 times the area, those two changes were 27% and 87%. For six at HfO₂'s Pbca wall, at twice the area, they were 7% and 104%, and for a charged vacancy the second changed sign. At another of HfO₂'s (010) walls three bindings fell by 8 to 38%, most for a charged vacancy that had held the wall partway through a step. So barriers, and such bindings, hold only for the cell that is named. Other walls of fluorites, and the niobates, hadn't been compared so. In 16 cases VASP's bindings on the same structures differed by 4% on average. Three times as many shaken copies changed none of 15 defects in AlN, HfO₂ and PbTiO₃ by over 1 meV, but shakes can miss a lower form altogether. Only fluorites can have had such starts, and the method says if they did. ", "lab_check": "No measured wall energy, barrier or binding energy was found for HfO₂ or ZrO₂, so these values are unchecked. Of the first twelve 180° walls calculated in Hf₀.₅Zr₀.₅O₂, the main method's lowest is the one that is locally Pbca, which is the one that has been imaged (PMC8814215). That is a weak test, since earlier calculations agree. A preprint's line scans find more La at two of HfO₂'s walls than in the domains (arXiv:2603.15041), and our mark, set beforehand, was that La paired with a vacancy binds by over 0.05 eV at more than half of the walls. It does so at four of the six that were calculated, one of them by only 0.07 eV, and the other two give no binding, since the vacancy hops. That too is weak, as it tests only a sign, and our rule for telling a hop was settled after those runs.", "doubts": ["Some of these results are doubtful; see the notes after them."], "frame": "The wall lies in the xy plane, with the domain A above it and B below, and a step moves it upwards, so that B grows. From the non-polar parent, A's cations are shifted against its anions towards +x, and B's towards −x, and at a 90° wall both towards +z as well. A row is a line of atoms along x.", "clean_wall's_barrier_eV": {"r²SCAN+rVV10": 0.141, "r²SCAN": 0.158, "PBEsol": 0.127, "LDA": 0.08, "HSE06": 0.145}, "as_the_wall_passes": {"states": ["defect deep in A", "wall 1.9 Å below the pair's middle", "top of band 1", "wall 1.2 Å below the pair's middle, after a hop", "defect deep in B, after a hop"], "energies_eV": {"r²SCAN+rVV10": [0.0, -0.96, -0.913, -0.963, -0.239], "r²SCAN": [0.0, -0.863, -0.832, -0.91, -0.256], "PBEsol": [0.0, -0.931, -0.877, -0.93, -0.263], "LDA": [0.0, -1.076, -1.002, -1.035, -0.285], "HSE06": [0.0, -0.899, -0.872, -0.974, -0.338]}}, "in_r²SCAN+rVV10": {"clean_wall_energy_mJ_per_m2": 368, "single_domain": {"lattice_Å": {"a": 5.251, "b": 5.039, "c": 5.063}, "change_of_polarisation_as_the_wall_passes_by_Berry_phases_µC_per_cm2": 107.8}, "deep_in_A": {"La in place of Hf": {"distances_to_the_nearest_counter_ions_Å": [2.26, 2.37, 2.38, 2.38, 2.42, 2.44, 2.8, 3.27], "Bader_charge": 2.11}, "a vacancy of O": {"distances_of_the_nearest_counter_ions_from_the_empty_site_Å": [1.85, 2.33, 2.34, 3.27]}, "from_the_first_part_to_the_second_Å": [0.72, -0.74, -1.54], "furthest_move_of_a_host_atom": "O, by 0.36 Å"}, "deep_in_B": {"note": "The defect has left its named site here."}, "at_the_lowest_of_the_wall's_places": {"La in place of Hf": {"distances_to_the_nearest_counter_ions_Å": [2.28, 2.34, 2.38, 2.4, 2.4, 2.46, 2.52, 3.54], "Bader_charge": 2.12}, "a vacancy of O": {"distances_of_the_nearest_counter_ions_from_the_empty_site_Å": [1.91, 2.36, 2.43, 2.8]}, "from_the_first_part_to_the_second_Å": [0.98, -1.0, -1.29], "furthest_move_of_a_host_atom": "O, by 0.43 Å"}}, "from_the_last_filled_level_to_the_first_empty_one_on_the_k-mesh_deep_in_A_deep_in_B_and_at_the_lowest_place_eV": {"about": "The charged sheet bends the bands across this cell, which can narrow these by 1 eV or more, and in a squat cell its images can widen them. So they're neither the crystal's gap nor a lone defect's level.", "r²SCAN+rVV10": [3.09, 3.74, 3.52], "HSE06": [4.06, 4.8, 4.53], "with_the_walls_and_no_defect": {"r²SCAN+rVV10": 4.5, "HSE06": 5.62}}, "structure_in_r²SCAN+rVV10": {"about": "The atoms within 3.9 Å of the first-named part of the defect at the lowest of the wall's places, in Å from it.", "atoms": ["La 0.000 0.000 0.000", "O -1.368 -1.284 1.302", "O -1.544 1.202 -1.293", "O 1.293 -1.551 1.265", "O 1.356 1.274 1.508", "O -1.264 1.411 1.477", "O 1.172 1.685 -1.348", "O -1.476 -1.556 -1.319", "Zr -2.478 2.513 0.195", "O 0.950 -3.262 -0.997", "Zr 2.500 -0.171 2.581", "Zr 2.572 2.525 0.165", "Hf -0.026 -2.521 2.587", "Zr -2.568 -0.187 2.597", "Zr 2.502 0.188 -2.664", "O 0.705 -0.764 3.547", "Zr -2.491 -2.726 0.165", "Zr -2.664 0.006 -2.578", "Hf -0.274 2.766 -2.455", "Hf -0.227 -2.700 -2.536", "Hf 0.009 2.736 2.542", "Zr 2.585 -2.738 0.195", "O 1.149 -1.400 -3.344", "O 3.243 -1.507 -1.352"]}, "notes_on_the_results": {"doubts": ["In 2 of the 5 states, which are marked below, an atom has entered the vacancy's cage of counter-ions or gone over halfway to its site, or lies over 1.8 Å off the clean wall's path. Their energies include that hop, so no binding, barrier or difference between the domains is given that would rest on them.", "At 3 of its places the flat wall was no minimum, and all or part of it moved with no barrier."]}, "run_times": ["r²SCAN+rVV10 relaxation of the unit cell in our DFT code, with starts or steps proposed by the learned potential PET-MAD, and its Berry phases (12 atoms): 55 s on 8 vCPUs (AMD EPYC).", "r²SCAN+rVV10 relaxations and elastic bands of a clean wall in our DFT code, with starts or steps proposed by the learned potential PET-MAD (108 atoms): 3,581 s on 8 vCPUs (AMD EPYC).", "r²SCAN+rVV10 single points in our DFT code, with a search for lower electronic states (108 atoms): 784 s on 8 vCPUs (AMD EPYC).", "r²SCAN+rVV10 relaxations and elastic bands of the clean wall in the defect's cell, in our DFT code, with starts or steps proposed by the learned potential PET-MAD (216 atoms): 1,965 s on 32 vCPUs (AMD EPYC).", "r²SCAN+rVV10 relaxations of the defect with the wall at one place, in our DFT code, with starts or steps proposed by the learned potential PET-MAD, 6 runs (215 atoms): 358 to 807 s each on 16 vCPUs (AMD EPYC).", "r²SCAN+rVV10 relaxations in our DFT code, where the defect's forms at the wall's places differed, from each other's (215 atoms): 1,965 s on 16 vCPUs (AMD EPYC).", "a search by the learned potential PET-MAD for forms of the defect with one anion moved far, and r²SCAN+rVV10 relaxations in our DFT code of any low ones, 6 runs (215 atoms): 296 to 675 s each on 16 vCPUs (AMD EPYC, Intel Xeon).", "r²SCAN+rVV10 elastic bands of one step of the wall, in our DFT code, with starts or steps proposed by the learned potential PET-MAD (215 atoms): 1,987 s on 16 vCPUs (AMD EPYC).", "r²SCAN+rVV10 single points in our DFT code, with a search for lower electronic states, 2 runs (215 to 216 atoms): 1,004 to 2,976 s each on 16 vCPUs (AMD EPYC, Intel Xeon).", "r²SCAN relaxation of the unit cell in our DFT code, with starts or steps proposed by the learned potential PET-MAD, and its Berry phases (12 atoms): 61 s on 8 vCPUs (AMD EPYC).", "r²SCAN single points in our DFT code, with a search for lower electronic states, 2 runs (215 to 216 atoms): 987 to 1,565 s each on 16 vCPUs (AMD EPYC, Intel Xeon).", "PBEsol relaxation of the unit cell in our DFT code, with starts or steps proposed by the learned potential PET-MAD, and its Berry phases (12 atoms): 62 s on 8 vCPUs (AMD EPYC).", "PBEsol single points in our DFT code, with a search for lower electronic states, 2 runs (215 to 216 atoms): 300 to 329 s each on 16 vCPUs (AMD EPYC, Intel Xeon).", "LDA relaxation of the unit cell in our DFT code, with starts or steps proposed by the learned potential PET-MAD, and its Berry phases (12 atoms): 55 s on 8 vCPUs (AMD EPYC).", "LDA single points in our DFT code, with a search for lower electronic states, 2 runs (215 to 216 atoms): 239 to 271 s each on 16 vCPUs (AMD EPYC).", "HSE06 relaxation of the unit cell in our DFT code, with starts or steps proposed by the learned potential PET-MAD (12 atoms): 60 s on 8 vCPUs (AMD EPYC).", "HSE06 single points in our DFT code, with a search for lower electronic states (216 atoms): 147 s on one H200.", "HSE06 single points in our DFT code, with a search for lower electronic states (215 atoms): 3,910 s on 32 vCPUs (AMD EPYC)."]}